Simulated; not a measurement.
{"formula": "K3TiV2O8", "space_group": "C2/m", "property": "magnetic ground state among collinear orders", "method": {"name": "r²SCAN+U (U = 1.4 eV on Ti and 1 eV on V)", "program": "dft", "known_error": "On oxides and halides with a U in our tests, it told rightly whether a magnet has a net moment or is an antiferromagnet in 158 of 184, missed measured ordered moments by 0.3 μB on average, and gave an order to 10 of 11 that really have none. Its competing phases and elements may have used any of our builds. Put on one zero, their energies agreed within 0.13 meV per atom in nine of ten, but about one magnetic run in fifty ended in another state."}, "notes": ["The moments are spins alone, and a site's is that within a sphere whose radius is about 0.4 of its atom's shortest bond.", "A U can give moments to a compound with one d electron that really has none, as it does the metal SrVO₃, and VO₂, whose ions really pair.", "With a U, an order of the d orbitals can distort a crystal far more than it really does."], "caution": "Some of these results are doubtful; see the notes after them.", "values": {"magnetic_order": "antiferromagnetic", "kind_of_order_is_decided_in_this_method": true, "net_moment_μB_per_formula_unit": 0.0, "site_moments_μB": {"Ti": [0.61, -0.61]}, "list_of_orders": [{"order": "the ground state's order (spins opposed in none of the Ti–Ti pairs at 5.65 Å, all at 5.69 Å and none at 7.40 Å)", "energy_meV_per_magnetic_atom": -10.5}, {"order": "spins opposed in none of the Ti–Ti pairs at 5.65 Å, all at 5.69 Å and all at 7.40 Å", "energy_meV_per_magnetic_atom": -10.4}, {"order": "spins opposed in all of the Ti–Ti pairs at 5.65 Å, half at 5.69 Å and all at 7.40 Å", "energy_meV_per_magnetic_atom": -5.5}, {"order": "spins opposed in all of the Ti–Ti pairs at 5.65 Å, half at 5.69 Å and none at 7.40 Å", "energy_meV_per_magnetic_atom": -5.4}, {"order": "parallel spins", "energy_meV_per_magnetic_atom": 0}]}, "structure": {"cell": {"a": 9.877, "b": 5.648, "c": 7.403, "beta": 90.46}, "sites": [["K", "2a", 0, 0, 0], ["K", "4i", 0.3324, 0, 0.3162], ["Ti", "2c", 0, 0, 0.5], ["V", "4i", 0.3355, 0, 0.7464], ["O", "4i", 0.1724, 0, 0.6583], ["O", "4i", 0.332, 0, 0.9686], ["O", "8j", 0.0808, 0.2496, 0.3341]], "relaxed_in": "r²SCAN+U (U = 1.4 eV on Ti and 1 eV on V)", "starting_structure": "a calculated one from the Alexandria database"}, "ground_state": {"method": "r²SCAN+U", "program": "dft", "energy_above_hull_meV_per_atom": 31}, "notes_on_the_results": {"notes": ["By their coarse meshes of k-points, the list's energies can be several meV off.", "The crystal's structure is within 0.1 Å of space group P-3m1.", "The crystal's relaxation began in space group P-3m1 with 14 atoms in the primitive cell, and didn't keep that symmetry.", "Spins are parallel out to 5.65 Å, and opposed in all of the Ti–Ti pairs at 5.69 Å and in none at 7.40 Å. The spins form alternating (100) layers, 4.9 Å apart.", "This is the lowest state found from seven collinear starts. The list's distances and energies, per Ti, are from rougher runs with fewer k-points, on the structure to which parallel spins first relaxed. With the full k-points, and relaxed only where that promised a gain, this state lies 10.8 meV per Ti below parallel spins. Relaxing this order promised next to no gain, so its structure is the one to which the parallel start relaxed. The list leaves out further states, from −0.4 up.", "The electrons with a U may settle in several states, and this is the lowest that a search found in this cell. The orbitals with a U have less symmetry than the starting structure, and the atoms were free to follow."]}}